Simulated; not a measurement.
{"subject": "Segregation of Si to the coincidence interface of Ir(111) with TiN(001)", "series": ["Guests at the coincidence interface of Ir(111) with TiN(001), in which the guest changes", "Si at the interfaces of Ir (fcc), in which the other material or the faces that meet changes"], "method": "Plane-wave PAW r²SCAN, at a cutoff of 570 eV, with no spin–orbit coupling, zero-point energy or entropy. The periodic cell has 184 sites and one guest for every 1.02 nm² of the interface, 9.8 Å from its images. Its size is fixed, and its second interface, whose atoms are held, is 13.5 Å away across the Ir. The learned potential PET-MAD proposed forms at the interface from 112 starts. r²SCAN relaxed 9 of those forms, mostly the likeliest to be lowest. The perfect crystal, in a cell of 108 sites, was searched likewise. The starts had the guest both on sites and in holes, and an atom that it replaces goes to the perfect crystal. A guest beside a vacancy wasn't tried, and a large one may lie lower there. Nor was it tried on the sites of the TiN or inside that, where it may lie lower. Relaxations ran to 0.015 eV/Å, looser than the program's default, on 4 k-points with a Gaussian smearing of 0.25 eV. Each energy is a single point on 25 k-points, at a smearing of 0.15 eV, with a search for lower electronic states, extrapolated to no smearing. In those the program solves a few k-points and interpolates to the rest, which isn't its default, and the search's trials take a coarser mesh. The other cells' meshes are about as dense. The other methods are such single points on r²SCAN's lowest structures, scaled to their own volume of Ir: PBEsol (480 eV, lengths × 0.9959) and RPBE (480 eV, lengths × 1.011). Neighbours are an element's atoms up to 1.25 times as far as its nearest. A segregation energy is a form's energy less that of the guest's lowest form in the perfect crystal, so a negative one means that the interface binds it. Whether the guest would dissolve or precipitate isn't tested.", "known_errors": "In our tests on 6 cases at interfaces, twice the area moved the lowest segregation energy by 0.04 eV on average (8% of the mean size, and at most 0.11 eV), and the change in the work of separation by 0.07 eV on average (8% of the mean size, and at most 0.18 eV). Harder searches on other potentials found a form over 0.05 eV lower, in the bulk or at the interface, in none of 20 random cases, and on the faces in 4 of 20. None of those tests had a compound wire or SiO2. ", "lab_check": "Too few measurements could be compared to pass or fail our segregation energies at interfaces. Against the only one, a loosely measured enthalpy at Al's interface with Al₂O₃, r²SCAN bound the guest too weakly, by 57% of the measured size.", "clean_interface": {"method": "r²SCAN", "surface_cells_of_wire_and_partner": [16, 11], "angle_between_their_shortest_lattice_vectors_deg": 4.3, "wire_strain_percent": 0, "partner_principal_strains_percent": [3.6, 0.3], "wire_thickness_A": 13.5, "partner_thickness_A": 8.8, "wire_atoms_in_a_full_layer": 16, "wire_atoms_added_at_the_interface": 0, "wires_outer_layers": [{"atoms": 16, "spacing_from_the_partners_first_layer_A": 2.41}], "pairs_across_the_interface": {"Ir-N": {"shortest_A": 2.13, "within_2.54_A": {"pairs_per_nm2": 3.9, "mean_A": 2.17}}, "Ir-Ti": {"shortest_A": 2.52, "within_3.61_A": {"pairs_per_nm2": 42.0, "mean_A": 2.97}}}, "work_of_separation_J_m2": 2.15, "work_of_parting_one_layer_within_the_wire_J_m2": 4.03, "found_by": "learned potentials' searches over translations and the number of the wire's atoms, with the lowest forms relaxed in r²SCAN. The orientation and termination were chosen, and the interface was kept sharp."}, "in_the_perfect_crystal": [{"form": "in place of Ir", "r²SCAN": {"site_without_the_guest": {"neighbours": "12 Ir at a mean 2.72 Å", "Voronoi_volume_A3": 14.2}, "guest_to_neighbours_A": {"Ir": [2.7, 2.7, 2.7, 2.7, 2.7, 2.7, 2.7, 2.7, 2.7, 2.7, 2.7, 2.7]}, "guest_Voronoi_volume_A3": 13.9, "largest_move_of_the_host_A": 0.02, "guest_Bader_charge_e": 1.0}}], "at_the_interface": [{"form": "in place of Ir, 1.2 Å from the plane", "such_places_per_nm2": 0.98, "r²SCAN": {"site_without_the_guest": {"neighbours": "2 Ti at a mean 2.84 Å, 9 Ir at a mean 2.72 Å and 2 N at a mean 3.08 Å", "Voronoi_volume_A3": 14.6}, "guest_to_neighbours_A": {"Ir": [2.45, 2.5, 2.52, 2.53, 2.56, 2.61, 2.7, 2.83, 3.02], "Ti": [2.93, 3.33], "N": [3.01, 3.54]}, "guest_Voronoi_volume_A3": 14.0, "largest_move_of_the_host_A": 0.33, "guest_Bader_charge_e": 1.07, "segregation_energy_eV": -0.53}}, {"form": "in place of Ir, 1.2 Å from the plane", "such_places_per_nm2": 0.98, "r²SCAN": {"site_without_the_guest": {"neighbours": "2 Ti at a mean 2.86 Å, 9 Ir at a mean 2.73 Å and 2 N at a mean 3.06 Å", "Voronoi_volume_A3": 14.7}, "guest_to_neighbours_A": {"Ir": [2.45, 2.51, 2.52, 2.54, 2.59, 2.6, 2.66, 2.83, 3.05], "Ti": [2.92, 3.36], "N": [2.99, 3.55]}, "guest_Voronoi_volume_A3": 14.0, "largest_move_of_the_host_A": 0.34, "guest_Bader_charge_e": 1.03, "segregation_energy_eV": -0.5}}, {"form": "in place of Ir, 1.0 Å from the plane", "such_places_per_nm2": 0.98, "r²SCAN": {"site_without_the_guest": {"neighbours": "1 N at a mean 2.20 Å, 3 Ti at a mean 2.92 Å and 9 Ir at a mean 2.80 Å", "Voronoi_volume_A3": 14.4}, "guest_off_that_site_A": 0.5, "guest_to_neighbours_A": {"Ir": [2.49, 2.5, 2.53, 2.53, 2.61, 2.61, 2.68, 2.79, 2.96], "N": [2.86], "Ti": [3.06, 3.29, 3.56, 3.81]}, "guest_Voronoi_volume_A3": 13.9, "largest_move_of_the_host_A": 0.35, "guest_Bader_charge_e": 1.07, "segregation_energy_eV": -0.39}}, {"form": "in place of Ir, 1.0 Å from the plane", "such_places_per_nm2": 0.98, "r²SCAN": {"site_without_the_guest": {"neighbours": "1 N at a mean 2.21 Å, 3 Ti at a mean 2.94 Å and 9 Ir at a mean 2.80 Å", "Voronoi_volume_A3": 14.4}, "guest_off_that_site_A": 0.51, "guest_to_neighbours_A": {"Ir": [2.49, 2.5, 2.51, 2.52, 2.6, 2.62, 2.69, 2.84, 2.91], "N": [2.88], "Ti": [3.04, 3.33, 3.59, 3.78]}, "guest_Voronoi_volume_A3": 13.9, "largest_move_of_the_host_A": 0.37, "guest_Bader_charge_e": 1.09, "segregation_energy_eV": -0.36}}, {"form": "in place of Ir, 1.3 Å from the plane", "such_places_per_nm2": 0.98, "r²SCAN": {"site_without_the_guest": {"neighbours": "1 Ti at a mean 2.57 Å, 9 Ir at a mean 2.71 Å and 3 N at a mean 3.34 Å", "Voronoi_volume_A3": 14.7}, "guest_to_neighbours_A": {"Ir": [2.48, 2.49, 2.5, 2.51, 2.59, 2.6, 2.77, 2.84, 2.85], "Ti": [2.9], "N": [3.24, 3.57, 3.74]}, "guest_Voronoi_volume_A3": 14.2, "largest_move_of_the_host_A": 0.38, "guest_Bader_charge_e": 0.9, "segregation_energy_eV": -0.29}}, {"form": "in place of Ir, 3.5 Å from the plane (the tightest site)", "such_places_per_nm2": 0.98, "r²SCAN": {"site_without_the_guest": {"neighbours": "12 Ir at a mean 2.71 Å", "Voronoi_volume_A3": 14.1}, "guest_to_neighbours_A": {"Ir": [2.55, 2.59, 2.65, 2.66, 2.66, 2.68, 2.72, 2.72, 2.74, 2.76, 2.77, 2.79]}, "guest_Voronoi_volume_A3": 13.7, "largest_move_of_the_host_A": 0.13, "guest_Bader_charge_e": 1.05, "segregation_energy_eV": -0.23}}, {"form": "in place of Ir, 1.3 Å from the plane", "such_places_per_nm2": 0.98, "r²SCAN": {"site_without_the_guest": {"neighbours": "1 Ti at a mean 2.58 Å, 9 Ir at a mean 2.70 Å and 3 N at a mean 3.32 Å", "Voronoi_volume_A3": 14.7}, "guest_to_neighbours_A": {"Ir": [2.5, 2.52, 2.52, 2.53, 2.61, 2.62, 2.7, 2.81, 2.84], "Ti": [2.94, 3.58], "N": [3.21, 3.6, 3.68]}, "guest_Voronoi_volume_A3": 14.3, "largest_move_of_the_host_A": 0.3, "guest_Bader_charge_e": 0.86, "segregation_energy_eV": -0.22}}, {"form": "in place of Ir, 3.3 Å from the plane (the roomiest site)", "such_places_per_nm2": 0.98, "r²SCAN": {"site_without_the_guest": {"neighbours": "12 Ir at a mean 2.76 Å", "Voronoi_volume_A3": 14.8}, "guest_to_neighbours_A": {"Ir": [2.46, 2.55, 2.61, 2.64, 2.7, 2.72, 2.77, 2.82, 2.88, 2.92, 2.99, 3.01]}, "guest_Voronoi_volume_A3": 14.5, "largest_move_of_the_host_A": 0.11, "guest_Bader_charge_e": 1.04, "segregation_energy_eV": -0.14}}], "lowest_form": {"segregation_energy_eV": {"r²SCAN": -0.53, "PBEsol": -0.58, "RPBE": -0.57}, "agreement": "The methods agree on the sign. In r²SCAN, PBEsol and RPBE the interface binds the guest. They span 0.05 eV, or 9% of the largest."}, "cohesion": {"method": "The cell is parted between its two materials by 13 Å of vacuum, with a dipole correction, and relaxed. The change in the work of separation is the guest's energy on the faces less that in its lowest form at the interface (Rice and Wang's measure), so a positive one strengthens it and a negative one embrittles it. This is ideal brittle parting, with no plasticity, and it matters only as far as the guest gathers there. r²SCAN relaxed 4 of the potential's forms on the faces. The two materials stay joined at the cell's second interface.", "lab_check": "This sort missed its lab check, of the sign of a guest's effect on adhesion. With the guest in the lowest form that counted on either face, r²SCAN (in some cases r²SCAN+rVV10) had the right sign in 12 of 13 cases where it lowers a measured adhesion, and in 6 of 11 where it raises one (3 of 11 before we found values on oxides' faces unsound, and stopped counting them). With the guest kept on the wire's face those were 9 of 13 and 9 of 11. Most of the measurements are loose, and a bare face can be far more reactive than a real one.", "with_the_guest_on_the_face_of_the_wire": {"form": "added, 1.7 Å beyond the outermost plane of the face of Ir", "r²SCAN": {"guest_to_neighbours_A": {"Ir": [2.34, 2.34, 2.34]}, "largest_move_of_the_host_A": 0.12, "guest_Bader_charge_e": 1.13, "change_in_work_function_eV": -0.18, "segregation_energy_eV": -0.94}, "change_in_work_of_separation_eV_per_guest": {"r²SCAN": -0.41, "PBEsol": -0.32, "RPBE": -0.3}, "at_this_coverage": {"r²SCAN": {"J_m2": -0.06, "percent_of_the_clean_work": -3.0}}, "agreement": "The methods agree on the sign. In r²SCAN, PBEsol and RPBE it lowers the work of separation of the interface. They span 0.11 eV, or 27% of the largest.", "on_another_form": "In PBEsol the change is that of another of r²SCAN's forms there, which lies lower in that method."}, "with_the_guest_on_the_face_of_the_other_material": {"form": "added, 1.6 Å beyond the outermost plane of the face of TiN", "r²SCAN": {"guest_to_neighbours_A": {"N": [1.77]}, "largest_move_of_the_host_A": 0.13, "guest_Bader_charge_e": 0.18, "change_in_work_function_eV": 0.73, "segregation_energy_eV": 1.15}, "change_in_work_of_separation_eV_per_guest": {"r²SCAN": 1.68, "PBEsol": 1.86, "RPBE": 1.71}, "at_this_coverage": {"r²SCAN": {"J_m2": 0.26, "percent_of_the_clean_work": 12.2}}, "agreement": "The methods agree on the sign. In r²SCAN, PBEsol and RPBE it raises the work of this parting, which isn't the easiest. They span 0.18 eV, or 10% of the largest."}}, "structure": {"about": "The lowest form at the interface, relaxed in r²SCAN, in Å, from the guest outwards. The interface is normal to z.", "cell": [[-2.719, 9.418, 0.0], [-10.875, 0.0, 0.0], [0.257, 1.397, 22.301]], "atoms": "Si 0.00 0.00 0.00; Ir 1.46 0.74 -1.83; Ir -1.29 0.75 -2.02; Ir 1.22 -2.13 0.59; Ir 0.09 -1.63 -1.93; Ir 1.31 2.11 0.62; Ir -2.60 -0.07 0.17; Ir -1.36 2.32 0.20; Ir -1.41 -2.44 0.18; Ti 1.23 0.07 2.67; N -0.83 0.50 2.85; Ir 2.97 -0.05 0.57; Ti -1.28 -1.56 2.65; N 0.94 -2.10 2.69; Ir 0.10 3.10 -1.86; Ir -2.65 -1.63 -2.05; Ti -0.50 2.61 2.63; Ir 2.79 -1.63 -1.90; N 1.64 2.21 2.71; Ti -2.92 1.02 2.46; N 3.37 -0.36 2.66; Ir 0.11 1.52 -4.15; Ir 1.45 -0.83 -4.14; Ir -1.27 -0.82 -4.20; N -3.27 -1.26 2.87; Ir -3.99 0.73 -2.05; Ir -2.65 3.09 -2.03; Ir -3.98 2.30 0.15; Ir 2.79 3.08 -2.00; Ir 1.44 -3.97 -1.91; Ir 4.13 0.75 -1.97; Ir -1.28 -3.98 -2.05; Ir 0.05 4.66 0.56; Ir -4.05 -2.42 0.14; Ti 3.04 -2.53 2.61; Ir 4.18 2.33 0.17; Ir 4.15 -2.42 0.24; N 1.29 0.06 4.77; N -2.57 3.06 2.92; Ti 3.86 1.71 2.60; Ti -0.86 0.49 4.87; Ti 0.49 -4.20 2.62; N -1.56 -3.84 2.91; N -1.18 -1.66 4.80; Ir -2.64 1.53 -4.23; Ir 0.09 -3.19 -4.19; Ir 2.80 1.52 -4.22; Ir -5.31 -0.05 0.17; Ti 0.92 -2.09 4.81; Ir -2.72 4.65 0.20; Ir 2.81 4.66 0.19; Ti 2.06 4.35 2.61; N -0.07 4.76 2.69; Ti 1.63 2.21 4.78; N -0.45 2.64 4.84; Ti -3.60 -3.50 2.45; N -2.92 0.90 4.90; Ir -1.26 3.88 -4.14; Ti 3.40 -0.38 4.76; Ir 1.43 3.87 -4.18; Ir -4.01 -0.84 -4.24; N -5.00 1.37 2.88; Ir -2.64 -3.19 -4.24; Ir 4.12 -0.82 -4.20; Ir 2.80 -3.18 -4.17; Ti -3.28 -1.24 4.84; Ir -4.02 -3.96 -2.07; Ir 4.13 -3.99 -1.95; Ir 5.49 -1.59 -2.05; N 3.02 -2.51 4.77; Ti 5.61 -0.98 2.58; Ti -4.62 3.49 2.43; Ti -2.55 3.10 4.87; N 3.76 1.76 4.76; Ti -1.56 -3.76 4.83; Ir 0.11 -0.04 -6.37; N 4.18 3.89 2.89; N 0.55 -4.22 4.80; Ir -5.37 3.09 -2.06; N 5.18 -3.01 2.85; N 2.03 4.32 4.77; Ti -0.07 4.76 4.80; Ir -1.24 2.31 -6.36; Ir -2.64 -0.05 -6.41; Ir -1.27 -2.41 -6.40; N -3.64 -3.39 4.88; Ir 1.46 -2.39 -6.40; Ir -4.00 3.87 -4.24; Ir -5.38 1.52 -4.22; Ir 1.45 2.30 -6.46; Ti -4.94 1.30 4.80; Ti 1.29 0.05 6.90; Ir 2.79 -0.05 -6.47; Ir 4.13 3.87 -4.22; N -0.82 0.50 7.02; Ir -5.39 4.67 0.15; Ti -1.20 -1.65 6.94; N 0.94 -2.07 6.94; N 5.50 -0.82 4.76; N 1.65 2.19 6.90; Ti 4.17 3.87 4.80; Ti -0.45 2.61 7.01; N -4.63 3.47 4.92; Ir 5.48 -3.18 -4.22; Ti 5.14 -2.96 4.80; N 3.38 -0.37 6.89; Ti -2.91 0.92 7.07; N -3.29 -1.25 7.00; Ir -4.02 2.29 -6.41; Ti 3.03 -2.48 6.89; Ir -4.02 -2.40 -6.42; Ir 0.11 -4.76 -6.37; Ir 4.14 2.30 -6.46; Ti 3.77 1.74 6.87; Ir 4.15 -2.40 -6.47; N -2.54 3.04 7.05; Ti 0.58 -4.18 6.94; N -1.56 -3.81 7.01; Ir -5.38 -0.05 -6.44; Ti 2.02 4.38 6.90; N -0.06 4.78 6.94; Ir -2.67 -4.77 -6.42; Ir 2.81 -4.75 -6.41; Ti -3.66 -3.40 6.99; Ir -1.26 0.74 -8.55; N -5.01 1.33 6.96; Ir 0.09 -1.61 -8.57; Ti 5.49 -0.86 6.91; Ir 1.41 0.72 -8.73; N 4.15 3.91 6.96; Ti -4.64 3.49 7.02; Ir -2.64 -1.63 -8.58; N 5.13 -2.95 6.96; N 1.31 0.09 9.05; N -1.16 -1.65 8.94; Ir 0.06 3.07 -8.64; Ti -0.72 0.32 9.14; Ir 2.78 -1.64 -8.74; Ir -2.62 3.08 -8.53; Ti 1.00 -2.17 9.14; Ir -1.26 -3.99 -8.54; N -0.38 2.71 9.12; Ti 1.74 2.25 9.10; Ir -4.00 0.72 -8.63; Ir 1.44 -3.96 -8.59; Ir 2.82 3.09 -8.68; N -3.00 0.82 9.14; Ir 4.17 0.75 -8.69; Ti 3.40 -0.30 9.09; N 3.74 1.76 8.80; Ir 5.51 -4.76 -6.46; N 3.04 -2.46 9.03; Ti -3.40 -1.23 9.18; Ti -1.60 -3.64 9.17; N 2.05 4.33 8.84; Ti -2.58 3.26 9.17; Ir -3.99 -3.96 -8.63; Ti 0.04 4.77 9.17; N -3.67 -3.45 9.08; Ir 4.15 -3.98 -8.66; Ir 5.53 -1.59 -8.67; N 5.44 -0.80 8.84; Ti -5.11 1.26 9.10; N -2.15 5.22 8.93; Ir -5.37 3.09 -8.65; Ti 4.09 3.82 9.09; N -4.67 3.41 9.09; Ir -1.25 -0.84 -10.70; Ti 5.09 -2.92 9.17; Ir -2.61 1.52 -10.70; Ir 0.05 1.52 -11.07; Ir 0.10 -3.19 -10.73; Ir 1.47 -0.85 -11.11; Ir 2.82 1.55 -10.86; Ir -2.59 -3.19 -10.78; Ir -1.29 3.88 -10.79; Ir 1.45 3.89 -10.85; Ir 4.23 -0.82 -10.86; Ir -3.92 -0.83 -11.09; Ir 2.84 -3.21 -11.07; Ir -3.95 3.88 -10.73; Ir -5.34 1.55 -11.14; Ir 5.58 -3.18 -10.83; Ir -6.70 3.93 -11.09"}, "run_times": ["relaxations with the learned potential PET-MAD, which propose the guest's sites, 3 runs (108 to 184 atoms): 82 to 616 s each on 16 vCPUs (AMD EPYC, Intel Xeon).", "r²SCAN relaxation, 3 runs (108 to 109 atoms): 135 to 158 s each on 8 vCPUs (AMD EPYC).", "r²SCAN single point, with a search for lower electronic states, in the DFT code, 10 runs (108 to 184 atoms): 302 to 5,287 s each on 16 vCPUs (AMD EPYC, Intel Xeon).", "PBEsol stresses of the perfect crystal, for its lattice, in the DFT code (1 atoms): 5 s on 16 vCPUs (AMD EPYC).", "PBEsol single point, with a search for lower electronic states, in the DFT code, 4 runs (108 to 184 atoms): 21 to 39 s each on one H200.", "RPBE stresses of the perfect crystal, for its lattice, in the DFT code (1 atoms): 5 s on 16 vCPUs (AMD EPYC).", "RPBE single point, with a search for lower electronic states, in the DFT code, 4 runs (108 to 184 atoms): 22 to 41 s each on one H200.", "r²SCAN relaxation, 2 runs (184 atoms): 15 to 22 s each on one H200.", "r²SCAN relaxation, 14 runs (184 to 185 atoms): 563 to 1,488 s each on 16 vCPUs (AMD EPYC, Intel Xeon, Intel Xeon Platinum 8124M).", "r²SCAN single point, with a search for lower electronic states, in the DFT code, 2 runs (184 atoms): 60 to 91 s each on one H200.", "PBEsol single point, with a search for lower electronic states, in the DFT code (184 atoms): 669 s on 16 vCPUs (AMD EPYC).", "RPBE single point, with a search for lower electronic states, in the DFT code (184 atoms): 662 s on 16 vCPUs (AMD EPYC).", "r²SCAN relaxation, 2 runs (184 atoms): 29 to 34 s each on one H100.", "r²SCAN single point, with a search for lower electronic states, in the DFT code, 3 runs (184 to 185 atoms): 104 to 117 s each on one H100.", "PBEsol single point, with a search for lower electronic states, in the DFT code, 3 runs (184 to 185 atoms): 44 to 47 s each on one H100.", "RPBE single point, with a search for lower electronic states, in the DFT code, 3 runs (184 to 185 atoms): 46 to 49 s each on one H100."]}